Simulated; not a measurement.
{"material": "CoAl(110) on B-ended TiB₂(0001) (aluminium diboride structure)", "family": "metal films on borides", "design": {"metal": "CoAl(110)", "substrate": "TiB2(0001):B"}, "interface": "CoAl(110) on B-ended TiB₂(0001) (aluminium diboride structure)", "metal_structure": "caesium chloride", "model": "A clean film on a clean face, at 0 K. It is strained to a common cell with at least six of its atoms to a layer, and never to a smaller one or a multiple of that, even where the two lattices match, so it usually meets the face at many different sites. The work of adhesion is the work to part them, or twice the metal's surface energy if that is less. The contact angle follows from it by the Young–Dupré equation.", "method": "r²SCAN+rVV10 with PAW at 450 eV, in the DFT code. The learned potential PET-MAD searched for the face's reconstruction and the film's placing, and DFT relaxed the lowest that it found, with the ceramic's lower half held and the film's outer layers rigid. There is no dipole correction. Each material's crystal and surface energy, and an insulator's band edges, were calculated once beforehand, and aren't among this design's timed runs.", "check_against_measurements": {"summary": "The work of adhesion was compared with published wetting, mostly read at second hand (Samsonov 1973, Passerone 2006 and 2007, and others). Nearly all is of liquid drops, whose works were divided by 0.78, the median ratio of the liquids' measured tensions to the calculated surface energies. On 18 pairs, changes were 1.21 J/m² off, against 1.36 for predicting none. All 18 were calculated to wet fully, though 13 were measured at over 90°, perhaps on oxidised faces. Each value is then twice the metal's surface energy, whatever the substrate. With one disputed pair, Cu on TiB₂, the method is no better than predicting no change. The height is unchecked. Those pairs are all on TiB₂, ZrB₂ and HfB₂, so the other borides are unchecked, as are films of Sb, Bi and compounds.", "properties": {"work of adhesion": {"bar": "missed, with an error in a change of 1.21 J/m² where at most 0.45 was allowed, and 55% of signs right where 80% were needed", "least_change_taken_as_resolved": "1.3 J/m²"}}}, "warnings": ["The film is perfectly ordered, and none of its elements is let gather at a face. Its contact angle is only formal."], "work_of_adhesion_J_per_m2": 4.53, "work_to_part_J_per_m2": 4.53, "work_to_part_before_sides_relax_J_per_m2": 5.28, "work_to_part_by_PET_MAD_J_per_m2": 3.62, "given_back_as_sides_relax_J_per_m2": {"film": 0.5, "ceramic": 0.25}, "contact_angle_degrees": 46, "metal_surface_energy_J_per_m2": 2.67, "ceramic_surface_energy_mean_of_both_faces_J_per_m2": 4.68, "first_layer_above_highest_ceramic_atom_angstrom": 1.78, "first_layer_to_nearest_ceramic_atom": {"Al–Ti": {"least_angstrom": 3.56, "mean_angstrom": 3.73, "film_atoms": 8, "film_atoms_near_the_least": 6, "near_means_within_angstrom": 0.35}, "Al–B": {"least_angstrom": 2.16, "mean_angstrom": 2.21, "film_atoms": 8, "film_atoms_near_the_least": 8, "near_means_within_angstrom": 0.35}, "Co–Ti": {"least_angstrom": 2.81, "mean_angstrom": 3.62, "film_atoms": 8, "film_atoms_near_the_least": 1, "near_means_within_angstrom": 0.35}, "Co–B": {"least_angstrom": 2.02, "mean_angstrom": 2.1, "film_atoms": 8, "film_atoms_near_the_least": 8, "near_means_within_angstrom": 0.35}}, "in_the_top_angstrom_of_a_cell_of_the_bare_face": "2 B", "area_angstrom2": 87.0, "film_principal_strains": [0.0164, -0.0468], "angle_as_laid_between_film_shortest_in_plane_bond_and_face_shortest_repeat_degrees": 7.6, "k_mesh": [3, 3, 1], "crystals": ["CoAl is indexed in Pm-3m, with a = 2.818 Å, as DFT relaxed it. It started from the Materials Project's entry mp-284, which PET-MAD relaxed first."], "structure_relaxed_by_PET_MAD": {"cell_angstrom": [[-1.511, 7.853, 0.0], [-10.579, -2.618, 0.0], [0.0, 0.0, 26.938]], "elements": ["Ti", "Ti", "Ti", "Ti", "Ti", "Ti", "Ti", "Ti", "Ti", "Ti", "Ti", "B", "B", "B", "B", "B", "B", "B", "B", "B", "B", "B", "B", "B", "B", "B", "B", "B", "B", "B", "B", "B", "B", "Ti", "Ti", "Ti", "Ti", "Ti", "Ti", "Ti", "Ti", "Ti", "Ti", "Ti", "B", "B", "B", "B", "B", "B", "B", "B", "B", "B", "B", "B", "B", "B", "B", "B", "B", "B", "B", "B", "B", "B", "Ti", "Ti", "Ti", "Ti", "Ti", "Ti", "Ti", "Ti", "Ti", "Ti", "Ti", "B", "B", "B", "B", "B", "B", "B", "B", "B", "B", "B", "B", "B", "B", "B", "B", "B", "B", "B", "B", "B", "B", "Al", "Al", "Al", "Al", "Al", "Al", "Al", "Al", "Co", "Co", "Co", "Co", "Co", "Co", "Co", "Co", "Al", "Al", "Al", "Al", "Al", "Al", "Al", "Al", "Co", "Co", "Co", "Co", "Co", "Co", "Co", "Co", "Al", "Al", "Al", "Al", "Al", "Al", "Al", "Al", "Co", "Co", "Co", "Co", "Co", "Co", "Co", "Co", "Al", "Al", "Al", "Al", "Al", "Al", "Al", "Al", "Co", "Co", "Co", "Co", "Co", "Co", "Co", "Co"], "positions_angstrom": [[-9.067, 0.0, 5.5], [-10.579, 2.618, 5.5], [-6.045, 0.0, 5.5], [-7.556, 2.618, 5.5], [-9.067, 5.235, 5.5], [-3.022, 0.0, 5.5], [-4.534, 2.618, 5.5], [-6.045, 5.235, 5.5], [-10.579, -2.617, 5.5], [-1.511, 2.618, 5.5], [-3.022, 5.235, 5.5], [-9.068, 1.745, 7.03], [-10.579, 4.363, 7.03], [-6.045, 1.745, 7.03], [-7.556, 4.363, 7.03], [-7.556, -0.872, 7.03], [-3.022, 1.745, 7.03], [-4.534, 4.363, 7.03], [-4.534, -0.872, 7.03], [-10.579, -0.872, 7.03], [-1.511, 4.363, 7.03], [-3.022, 6.98, 7.03], [-7.556, 0.873, 7.03], [-9.068, 3.49, 7.03], [-4.534, 0.873, 7.03], [-6.045, 3.49, 7.03], [-7.556, 6.108, 7.03], [-1.511, 0.873, 7.03], [-3.022, 3.49, 7.03], [-4.534, 6.108, 7.03], [-9.068, -1.745, 7.03], [-10.579, 0.873, 7.03], [-1.511, 6.108, 7.03], [-9.068, 0.0, 8.648], [-10.579, 2.618, 8.648], [-6.045, 0.0, 8.648], [-7.556, 2.618, 8.648], [-9.068, 5.235, 8.648], [-3.022, 0.0, 8.648], [-4.534, 2.618, 8.648], [-6.045, 5.235, 8.648], [0.0, 0.0, 8.648], [-1.511, 2.618, 8.648], [-3.022, 5.235, 8.648], [-9.064, 1.74, 10.261], [-10.577, 4.368, 10.242], [-6.044, 1.738, 10.268], [-7.555, 4.364, 10.257], [-7.557, -0.873, 10.277], [-3.024, 1.744, 10.25], [-4.532, 4.362, 10.262], [-4.533, -0.875, 10.258], [-10.576, -0.87, 10.262], [-1.511, 4.363, 10.246], [-3.018, 6.984, 10.251], [-7.556, 0.868, 10.242], [-9.069, 3.496, 10.26], [-4.535, 0.869, 10.25], [-6.042, 3.49, 10.245], [-7.556, 6.105, 10.261], [-1.509, 0.875, 10.258], [-3.022, 3.491, 10.261], [-4.53, 6.109, 10.249], [-9.065, -1.744, 10.277], [-10.577, 0.872, 10.256], [-1.51, 6.115, 10.267], [-9.071, 0.004, 11.9], [-10.576, 2.612, 11.843], [-6.046, -0.025, 11.894], [-7.555, 2.625, 11.843], [-9.058, 5.233, 11.9], [-3.02, 0.001, 11.874], [-4.541, 2.616, 11.866], [-6.025, 5.231, 11.876], [0.006, 0.026, 11.894], [-1.525, 2.623, 11.877], [-3.009, 5.237, 11.865], [-9.051, 1.752, 13.526], [-10.57, 4.351, 13.268], [-6.08, 1.778, 13.555], [-7.508, 4.303, 13.459], [-7.537, -0.854, 13.618], [-3.06, 1.742, 13.407], [-4.513, 4.367, 13.537], [-4.519, -0.91, 13.474], [-10.605, -0.82, 13.498], [-1.526, 4.361, 13.379], [-2.987, 7.005, 13.422], [-7.558, 0.884, 13.27], [-9.08, 3.483, 13.525], [-4.563, 0.844, 13.427], [-6.024, 3.489, 13.378], [-7.523, 6.054, 13.499], [-1.518, 0.909, 13.474], [-3.038, 3.484, 13.537], [-4.49, 6.11, 13.406], [-9.083, -1.769, 13.622], [-10.621, 0.931, 13.457], [-1.472, 6.072, 13.55], [-5.479, 5.539, 15.412], [-6.183, 9.524, 15.482], [-8.144, 4.906, 15.464], [-8.91, 8.843, 15.445], [-10.724, 4.255, 15.442], [-11.489, 8.191, 15.464], [-13.447, 3.573, 15.482], [-14.154, 7.557, 15.412], [-7.189, 7.167, 15.296], [-6.407, 3.251, 15.382], [-9.816, 6.55, 15.561], [-9.063, 2.623, 15.502], [-12.443, 5.934, 15.302], [-11.717, 1.994, 15.383], [-15.102, 5.233, 14.694], [-14.35, 1.313, 15.52], [-5.822, 7.532, 17.363], [-5.108, 3.594, 17.451], [-8.468, 6.883, 17.46], [-7.734, 2.947, 17.449], [-11.165, 6.216, 17.46], [-10.388, 2.299, 17.449], [-13.812, 5.567, 17.361], [-13.015, 1.652, 17.451], [-6.781, 5.239, 17.431], [-7.536, 9.154, 17.422], [-9.44, 4.591, 17.462], [-10.193, 8.51, 17.462], [-12.096, 3.947, 17.422], [-12.851, 7.862, 17.432], [-14.739, 3.257, 17.467], [-15.472, 7.227, 17.469], [-5.471, 5.568, 19.446], [-6.227, 9.494, 19.446], [-8.116, 4.914, 19.446], [-8.872, 8.84, 19.446], [-10.761, 4.259, 19.446], [-11.516, 8.185, 19.446], [-13.405, 3.605, 19.446], [-14.161, 7.531, 19.446], [-7.171, 7.204, 19.446], [-6.416, 3.278, 19.446], [-9.816, 6.55, 19.446], [-9.06, 2.623, 19.446], [-12.461, 5.895, 19.446], [-11.705, 1.969, 19.446], [-15.106, 5.241, 19.446], [-14.35, 1.314, 19.446], [-5.849, 7.531, 21.438], [-5.093, 3.605, 21.438], [-8.494, 6.877, 21.438], [-7.738, 2.95, 21.438], [-11.138, 6.222, 21.438], [-10.383, 2.296, 21.438], [-13.783, 5.568, 21.438], [-13.028, 1.642, 21.438], [-6.794, 5.241, 21.438], [-7.549, 9.167, 21.438], [-9.438, 4.586, 21.438], [-10.194, 8.513, 21.438], [-12.083, 3.932, 21.438], [-12.839, 7.858, 21.438], [-14.728, 3.278, 21.438], [-15.483, 7.204, 21.438]]}, "structure_relaxed_by_DFT": {"cell_angstrom": [[-1.511, 7.853, 0.0], [-10.579, -2.618, 0.0], [0.0, 0.0, 26.938]], "elements": ["Ti", "Ti", "Ti", "Ti", "Ti", "Ti", "Ti", "Ti", "Ti", "Ti", "Ti", "B", "B", "B", "B", "B", "B", "B", "B", "B", "B", "B", "B", "B", "B", "B", "B", "B", "B", "B", "B", "B", "B", "Ti", "Ti", "Ti", "Ti", "Ti", "Ti", "Ti", "Ti", "Ti", "Ti", "Ti", "B", "B", "B", "B", "B", "B", "B", "B", "B", "B", "B", "B", "B", "B", "B", "B", "B", "B", "B", "B", "B", "B", "Ti", "Ti", "Ti", "Ti", "Ti", "Ti", "Ti", "Ti", "Ti", "Ti", "Ti", "B", "B", "B", "B", "B", "B", "B", "B", "B", "B", "B", "B", "B", "B", "B", "B", "B", "B", "B", "B", "B", "B", "Al", "Al", "Al", "Al", "Al", "Al", "Al", "Al", "Co", "Co", "Co", "Co", "Co", "Co", "Co", "Co", "Al", "Al", "Al", "Al", "Al", "Al", "Al", "Al", "Co", "Co", "Co", "Co", "Co", "Co", "Co", "Co", "Al", "Al", "Al", "Al", "Al", "Al", "Al", "Al", "Co", "Co", "Co", "Co", "Co", "Co", "Co", "Co", "Al", "Al", "Al", "Al", "Al", "Al", "Al", "Al", "Co", "Co", "Co", "Co", "Co", "Co", "Co", "Co"], "positions_angstrom": [[-9.067, 0.0, 5.5], [-10.579, 2.618, 5.5], [-6.045, 0.0, 5.5], [-7.556, 2.618, 5.5], [-9.067, 5.235, 5.5], [-3.022, 0.0, 5.5], [-4.534, 2.618, 5.5], [-6.045, 5.235, 5.5], [-10.579, -2.617, 5.5], [-1.511, 2.618, 5.5], [-3.022, 5.235, 5.5], [-9.068, 1.745, 7.03], [-10.579, 4.363, 7.03], [-6.045, 1.745, 7.03], [-7.556, 4.363, 7.03], [-7.556, -0.872, 7.03], [-3.022, 1.745, 7.03], [-4.534, 4.363, 7.03], [-4.534, -0.872, 7.03], [-10.579, -0.872, 7.03], [-1.511, 4.363, 7.03], [-3.022, 6.98, 7.03], [-7.556, 0.873, 7.03], [-9.068, 3.49, 7.03], [-4.534, 0.873, 7.03], [-6.045, 3.49, 7.03], [-7.556, 6.108, 7.03], [-1.511, 0.873, 7.03], [-3.022, 3.49, 7.03], [-4.534, 6.108, 7.03], [-9.068, -1.745, 7.03], [-10.579, 0.873, 7.03], [-1.511, 6.108, 7.03], [-9.068, 0.0, 8.648], [-10.579, 2.618, 8.648], [-6.045, 0.0, 8.648], [-7.556, 2.618, 8.648], [-9.068, 5.235, 8.648], [-3.022, 0.0, 8.648], [-4.534, 2.618, 8.648], [-6.045, 5.235, 8.648], [0.0, 0.0, 8.648], [-1.511, 2.618, 8.648], [-3.022, 5.235, 8.648], [-9.065, 1.742, 10.252], [-10.579, 4.37, 10.246], [-6.045, 1.74, 10.256], [-7.555, 4.363, 10.255], [-7.556, -0.873, 10.262], [-3.026, 1.745, 10.248], [-4.533, 4.363, 10.251], [-4.537, -0.874, 10.257], [-10.576, -0.87, 10.252], [-1.514, 4.363, 10.25], [-3.022, 6.986, 10.25], [-7.556, 0.866, 10.247], [-9.07, 3.494, 10.252], [-4.535, 0.867, 10.25], [-6.043, 3.49, 10.25], [-7.559, 6.106, 10.252], [-1.508, 0.874, 10.258], [-3.024, 3.49, 10.251], [-4.53, 6.108, 10.248], [-9.068, -1.744, 10.262], [-10.58, 0.872, 10.255], [-1.511, 6.114, 10.256], [-9.07, 0.001, 11.881], [-10.584, 2.618, 11.828], [-6.047, -0.023, 11.884], [-7.552, 2.618, 11.828], [-9.065, 5.235, 11.881], [-3.022, 0.0, 11.855], [-4.537, 2.614, 11.851], [-6.027, 5.236, 11.863], [0.002, 0.024, 11.884], [-1.529, 2.617, 11.864], [-3.019, 5.239, 11.85], [-9.06, 1.757, 13.492], [-10.564, 4.351, 13.271], [-6.075, 1.771, 13.543], [-7.519, 4.305, 13.443], [-7.559, -0.855, 13.571], [-3.065, 1.737, 13.382], [-4.508, 4.373, 13.492], [-4.516, -0.917, 13.442], [-10.597, -0.83, 13.474], [-1.537, 4.358, 13.394], [-2.994, 7.018, 13.419], [-7.571, 0.885, 13.272], [-9.075, 3.48, 13.491], [-4.562, 0.835, 13.421], [-6.02, 3.496, 13.392], [-7.538, 6.068, 13.473], [-1.528, 0.917, 13.444], [-3.049, 3.48, 13.49], [-4.491, 6.116, 13.38], [-9.065, -1.762, 13.574], [-10.616, 0.931, 13.442], [-1.482, 6.084, 13.543], [-5.48, 5.542, 15.377], [-6.176, 9.528, 15.457], [-8.143, 4.911, 15.442], [-8.916, 8.844, 15.424], [-10.719, 4.254, 15.423], [-11.492, 8.187, 15.441], [-13.459, 3.569, 15.458], [-14.154, 7.554, 15.374], [-7.193, 7.196, 15.224], [-6.415, 3.246, 15.362], [-9.817, 6.55, 15.507], [-9.062, 2.623, 15.45], [-12.44, 5.904, 15.228], [-11.709, 1.999, 15.361], [-15.11, 5.235, 14.664], [-14.351, 1.312, 15.454], [-5.823, 7.529, 17.317], [-5.099, 3.596, 17.415], [-8.471, 6.88, 17.418], [-7.735, 2.946, 17.414], [-11.162, 6.219, 17.419], [-10.388, 2.299, 17.414], [-13.811, 5.569, 17.318], [-13.024, 1.648, 17.415], [-6.779, 5.237, 17.398], [-7.536, 9.15, 17.39], [-9.438, 4.587, 17.435], [-10.196, 8.511, 17.434], [-12.098, 3.948, 17.39], [-12.855, 7.861, 17.397], [-14.741, 3.258, 17.437], [-15.472, 7.222, 17.437], [-5.472, 5.568, 19.419], [-6.227, 9.494, 19.419], [-8.116, 4.913, 19.419], [-8.872, 8.84, 19.419], [-10.761, 4.259, 19.419], [-11.517, 8.185, 19.419], [-13.406, 3.604, 19.419], [-14.162, 7.531, 19.419], [-7.172, 7.204, 19.419], [-6.416, 3.277, 19.419], [-9.817, 6.549, 19.419], [-9.061, 2.623, 19.419], [-12.461, 5.895, 19.419], [-11.706, 1.968, 19.419], [-15.106, 5.24, 19.419], [-14.35, 1.314, 19.419], [-5.85, 7.531, 21.411], [-5.094, 3.604, 21.411], [-8.494, 6.876, 21.411], [-7.739, 2.95, 21.411], [-11.139, 6.222, 21.411], [-10.383, 2.296, 21.411], [-13.784, 5.568, 21.411], [-13.028, 1.641, 21.411], [-6.794, 5.24, 21.411], [-7.55, 9.167, 21.411], [-9.439, 4.586, 21.411], [-10.194, 8.512, 21.411], [-12.084, 3.932, 21.411], [-12.839, 7.858, 21.411], [-14.728, 3.277, 21.411], [-15.484, 7.204, 21.411]]}, "run_times": ["search of a film's placings with PET-MAD (163 atoms): 86 s on 16 vCPUs (AMD EPYC).", "r²SCAN+rVV10 relaxation of a slab, 5 runs (64 to 163 atoms): 43 to 400 s each on 16 vCPUs (AMD EPYC, Intel Xeon)."]}